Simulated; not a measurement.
{"formula": "LaNi2Pt3", "space_group": "P6/mmm", "property": "magnetic ground state among collinear orders", "method": {"name": "r²SCAN", "program": "dft", "known_error": "On metals of V to Ni other than oxides and halides in our tests, it told rightly whether a magnet has a net moment or is an antiferromagnet in 82 of 96, made strong magnets' net moments 14% too large on average, and gave moments to 13 of 22 that have no magnetic order. Its competing phases and elements may have used any of our builds. Put on one zero, their energies agreed within 0.13 meV per atom in nine of ten, but about one magnetic run in fifty ended in another state."}, "notes": ["The moments are spins alone, and a site's is that within a sphere whose radius is about 0.4 of its atom's shortest bond.", "The values with spin–orbit coupling rest on a further run, with no atom moved and the spins started along c. All the others leave it out.", "Plain r²SCAN's moments in the antiferromagnetic metals that we tested were about right where the measured ones are large, but 1 to 2 μB too high where those are about 2 μB or less. Plain r²SCAN also gives moments, small or large, to many metals that have no magnetic order."], "caution": "Some of these results are doubtful; see the notes after them.", "structure": {"cell": {"a": 5.365, "c": 4.05}, "sites": [["La", "1a", 0, 0, 0], ["Ni", "2c", "1/3", "2/3", 0], ["Pt", "3g", 0.5, 0, 0.5]], "relaxed_in": "r²SCAN", "starting_structure": "a calculated one from the Open Quantum Materials Database"}, "values": {"magnetic_order": "antiferromagnetic", "kind_of_order_is_decided_in_this_method": false, "net_moment_μB_per_formula_unit": 0.0, "site_moments_μB": {"Ni": [0.39, -0.39]}, "with_spin_orbit": {"sizes_of_spin_moments_μB": {"Ni": 0.0}}, "without_it_on_the_same_k_points": {"sizes_of_spin_moments_μB": {"Ni": 0.34}}, "list_of_orders": [{"order": "the ground state's order (spins opposed in all of the Ni–Ni pairs at 4.06 Å)", "energy_meV_per_magnetic_atom": -4.2}, {"order": "parallel spins (0.2 μB on Ni)", "energy_meV_per_magnetic_atom": -2.2}, {"order": "no moments", "energy_meV_per_magnetic_atom": 0}]}, "ground_state": {"method": "r²SCAN", "program": "dft", "energy_above_hull_meV_per_atom": 0}, "notes_on_the_results": {"notes": ["By their coarse meshes of k-points, the list's energies can be several meV off.", "The magnetic order is undecided, since the lowest states are too close to rank with confidence. One of them has a net moment of 0.4 μB per formula unit, and the values are for another. Spins are parallel out to 3.10 Å, and opposed in all of the Ni–Ni pairs at 4.05 Å and in all at 5.10 Å. The spins form alternating (001) layers, 4.1 Å apart. DFT often gives a metal weak moments that the real one lacks, so this one's may not be real.", "This is the lowest state found from 12 collinear starts. The list's distances and energies, per Ni, are from rougher runs with fewer k-points, on the structure relaxed from parallel spins. With the two compared states relaxed and with the full k-points, this state lies 2.1 meV per Ni below the state without moments.", "The moments vanish in a run with spin–orbit coupling, so the magnetic order that is given may exist only without it."]}}